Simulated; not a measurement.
{"formula": "Ca7H12Cl2", "space_group": "P-6", "property": "spin–orbit splittings at the band edges", "method": {"name": "r²SCAN with spin–orbit coupling", "program": "dft", "known_error": "In our tests on 11 semiconductors with no atom heavier than tellurium, r²SCAN's split-off energies were typically 5% under the measured ones (in Carrier and Wei, arXiv:cond-mat/0403409), while its gaps are usually too narrow, and its spin splittings have had only one test against measurement (Sakano et al., arXiv:1205.3005)."}, "notes": ["The bands, and so the gap, were made self-consistent with spin–orbit coupling, with no atom moved.", "The remaining notes are on the crystal's structure and ground state.", "The gap in r²SCAN is typically 20 to 30% too narrow, by our tests."], "values": {"r²SCAN_gap_without_the_coupling_eV": 4.25, "r²SCAN_gap_with_the_coupling_eV": 4.24, "valence_top_at": "M", "conduction_bottom_at": "H", "valence_spin_splitting_meV": 0, "valence_spin_splitting_coefficient_α_eV_Å": "under 0.05", "conduction_spin_splitting_meV": 4}, "structure": {"cell": {"a": 9.296, "c": 3.664}, "sites": [["Ca", "1a", 0, 0, 0], ["Ca", "3j", 0.4112, 0.1054, 0], ["Ca", "3k", 0.1149, 0.7181, 0.5], ["H", "3j", 0.1174, 0.2752, 0], ["H", "3j", 0.4232, 0.3647, 0], ["H", "3k", 0.0476, 0.4386, 0.5], ["H", "3k", 0.2152, 0.1144, 0.5], ["Cl", "1c", "1/3", "2/3", 0], ["Cl", "1f", "2/3", "1/3", 0.5]], "relaxed_in": "r²SCAN", "starting_structure": "a calculated one from the Materials Project"}, "ground_state": {"method": "r²SCAN", "program": "dft", "energy_above_hull_meV_per_atom": 0, "magnetic_order": "none"}, "notes_on_the_results": {"notes": ["Without the coupling, neither edge is a threefold level that lies clear of the other bands, so no split-off energy is given.", "Spins at the valence edge: the band's two branches lie within 1 meV of each other. Near M they have no splitting that is linear in k, or one with a coefficient under 0.05 eV Å.", "Spins at the conduction edge: the band's two branches lie 4.2 meV apart. The edge is a valley away from the k-points at which time reversal makes them meet, so it has no linear coefficient."]}, "run_times": {"this_property": ["r²SCAN+SOC single point with band energies (21 atoms, 63 k-points, with a search for the band edges over many further k-points): 26 s on 16 vCPUs (AMD EPYC)."]}}